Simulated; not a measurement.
{"material": "amorphous SiO₂/largely crystalline HfO₂ with an oxide layer of 50% B and 50% P", "family": "dipole layers between amorphous silica and largely crystalline hafnia", "design": {"dopant": "P", "codopant": "B", "share": 50}, "added_cations_1e14_per_cm2": {"B": 3.63, "P": 3.63}, "method": "Learned potentials made this structure. NEP89 quenched the two films, and PET-MAD relaxed them, and then, with every mass set to 25 u, melted the middle of the stack at 5000 K, held it at 3200 K for 4.5 ps, cooled it to 1400 K in 9 ps and then to 100 K, and relaxed it. r²SCAN at 500 eV (PAW, Γ point, dipole correction) then relaxed it for up to 12 steps, towards 0.12 eV/Å. Atoms tagged 0 stayed where the potentials put them, and those tagged 2 moved as one body. The undoped stacks' and crystalline oxides' values were calculated beforehand in the DFT code, with the same PAW files. A threshold shift is the vacuum step of a blank, which is the same stack with a layer of HfO₂, less this stack's. In trials with P alone, no chain of bonds joined the silica to the hafnia in 3 of 16 cells. The shift of such a cell is that of two separate faces with the oxide between them, and not of a bonded gate stack.", "check_against_measurements": "This method missed its check: for six elements, differences between mean shifts were 0.32 V off, where 0.25 was allowed and predicting no change gives 0.44. That supports a large change's direction, and not its size. The other quantities are unchecked. No measured shift was compared for B. No measured shift was compared for P.", "limits": "There is no silicon channel, gate metal or fixed charge, and the layer was put at the interface by hand. The potentials have no explicit long-range electrostatics. PET-MAD's energies favour large dipoles more than r²SCAN's do, so it probably exaggerates differences between layers. The slab's free faces can set its gap. The melt's height is fixed by an assumed volume for each oxide, which the added thickness mostly repeats.", "note": "This is one small glass. Its step scatters from glass to glass by 0.6 to 1.2 V, depending on the layer, so only the mean of many is a prediction. A state's shares are as the DFT code divides it among the atoms, and another division would give other shares.", "zero_of_the_shifts": "The blank only adds HfO₂ to HfO₂, which should shift nothing, yet its vacuum step lies 0.26 ± 0.05 V from that of the stack with no layer, for an unknown cause. So the zero of these shifts is unsure by about that much, and those from the blank were mostly more negative than the measured ones.", "threshold_shift_of_all_cells_V": {"mean": -0.343, "standard_error": 0.113, "cells": 126, "mean_from_the_stack_with_no_layer": -0.078}, "r2SCAN": {"vacuum_step_hafnia_less_silica_eV": -1.214, "slab_gap_eV": 4.177, "highest_filled_state_shares": {"Si": 0.0, "O": 0.94, "Hf": 0.01, "B": 0.0, "P": 0.05}, "lowest_empty_state_shares": {"Si": 0.0, "O": 0.39, "Hf": 0.61, "B": 0.0, "P": 0.0}, "threshold_shift_V": -0.652, "largest_force_left_eV_per_angstrom": 0.044, "dopants": {"B": {"effective_coordination_number": 2.9, "oxygen_bond_angstrom": 1.361, "share_of_its_oxygens_on_Si": 0.2, "share_of_its_oxygens_on_Hf": 0.4}, "P": {"effective_coordination_number": 3.9, "oxygen_bond_angstrom": 1.535, "share_of_its_oxygens_on_Si": 0.44, "share_of_its_oxygens_on_Hf": 0.25}}, "Si_O_Si_bridges": 43, "oxygens_on_one_Si": 11, "O_O_bonds": 0}, "structure_from_the_learned_potentials": {"cell_angstrom": [10.5, 10.5, 30.0], "elements": "Si O O O O Si O Si O O O O O O O O Si O O O O Si Si O Si Si Si Si O O O O O O O O O Si O O O Si Si O O O Si O Si Si Si Si O O Si O O O O O O O Si Si O O Si Si O Si O O O O O O O Hf O O O O O O Hf Hf Hf Hf Hf Hf Hf O O Hf Hf Hf Hf Hf Hf Hf Hf Hf Hf O O O O O Hf O O O Hf O O Hf O O O O O O O O O O O O O Hf O O Hf O O O O O Hf O O O O O O O O O O B P B O P P O O P O O B O O O O O O B", "tags": "000001100110010111111111100010001000000110111110011101001001010011111110221112121112121112222121111112212212211121221112221222122211222211122112111111111111111111111111", "positions_angstrom": [[9.438, 1.567, 7.633], [3.667, 6.087, 7.792], [10.252, 8.343, 6.012], [7.912, 2.169, 7.786], [0.241, 3.894, 8.914], [2.657, 0.097, 13.032], [5.449, 7.403, 16.856], [0.986, 3.529, 7.54], [6.335, 0.138, 7.547], [10.489, 5.328, 11.374], [5.047, 0.259, 10.917], [3.45, 8.221, 9.315], [4.907, 9.695, 5.655], [1.304, 2.789, 10.785], [9.073, 8.654, 8.511], [9.152, 5.787, 13.484], [1.208, 8.788, 11.256], [6.158, 2.173, 12.276], [10.034, 1.327, 11.82], [4.116, 2.857, 10.777], [4.037, 9.757, 13.125], [6.256, 7.09, 10.987], [6.87, 1.301, 13.458], [0.177, 1.208, 14.518], [9.872, 4.789, 9.96], [6.342, 1.71, 7.902], [2.511, 9.424, 8.725], [1.383, 8.343, 6.216], [8.319, 1.822, 16.762], [2.467, 2.821, 7.663], [5.47, 8.047, 7.596], [5.261, 2.635, 7.086], [2.005, 7.377, 11.408], [9.355, 0.16, 6.852], [1.267, 4.969, 6.866], [10.402, 2.577, 6.777], [9.43, 6.233, 9.252], [3.481, 10.419, 6.067], [10.253, 1.352, 9.027], [1.748, 9.831, 10.09], [5.458, 6.501, 9.718], [2.72, 5.62, 6.546], [2.368, 6.021, 12.194], [9.134, 3.407, 10.512], [6.14, 2.014, 9.478], [5.473, 8.313, 11.608], [2.71, 3.002, 11.619], [7.583, 8.795, 6.267], [6.082, 9.27, 6.732], [5.354, 1.859, 10.865], [5.327, 9.786, 12.169], [9.136, 7.729, 9.829], [2.229, 6.995, 5.782], [2.708, 1.314, 12.052], [9.071, 9.065, 6.923], [2.196, 9.582, 5.497], [8.354, 1.853, 13.673], [1.453, 8.596, 7.822], [3.56, 4.339, 5.879], [7.739, 7.547, 10.629], [3.37, 10.364, 7.707], [10.186, 8.38, 10.868], [4.518, 7.212, 8.604], [3.714, 2.834, 6.566], [6.268, 1.368, 14.975], [1.426, 9.584, 12.654], [6.73, 1.649, 16.502], [9.89, 1.996, 13.297], [2.696, 4.749, 11.32], [10.337, 2.206, 10.456], [2.86, 3.308, 13.31], [3.457, 1.497, 5.636], [0.16, 9.91, 22.477], [3.665, 2.136, 22.685], [1.91, 8.806, 20.858], [3.946, 3.278, 15.424], [3.692, 0.75, 18.678], [7.164, 0.663, 24.065], [5.368, 3.724, 20.765], [7.159, 9.909, 22.478], [3.75, 6.442, 13.07], [6.804, 6.256, 19.376], [1.252, 5.447, 18.955], [5.411, 7.07, 24.496], [7.343, 4.604, 20.347], [3.663, 0.662, 24.064], [8.854, 2.233, 18.626], [7.128, 10.077, 20.37], [1.607, 8.723, 17.703], [1.912, 8.501, 22.961], [8.912, 3.254, 22.981], [8.91, 4.628, 24.45], [1.913, 1.813, 24.501], [8.656, 7.415, 19.256], [5.412, 8.5, 22.961], [0.244, 9.899, 20.33], [3.578, 4.598, 20.334], [5.225, 2.08, 18.964], [5.268, 7.626, 18.855], [3.545, 10.024, 20.339], [1.958, 1.798, 18.718], [7.161, 5.92, 24.076], [3.661, 5.92, 24.075], [7.135, 8.753, 18.883], [8.911, 7.069, 24.496], [5.41, 9.874, 24.428], [0.034, 8.291, 18.94], [1.91, 4.628, 24.45], [5.413, 3.252, 22.982], [8.955, 6.664, 17.4], [4.999, 4.347, 13.635], [1.858, 3.708, 20.916], [0.161, 5.919, 24.074], [0.92, 0.028, 18.499], [3.66, 4.66, 22.496], [0.163, 0.663, 24.064], [5.501, 0.801, 20.496], [6.234, 0.746, 17.752], [8.837, 0.608, 19.82], [0.161, 4.661, 22.494], [5.411, 4.628, 24.449], [7.162, 4.662, 22.495], [1.916, 0.862, 20.573], [0.162, 2.138, 22.686], [8.915, 9.873, 24.429], [1.91, 7.069, 24.494], [3.534, 3.283, 18.79], [3.662, 7.384, 22.679], [0.161, 7.383, 22.677], [8.912, 8.499, 22.961], [9.095, 5.947, 20.564], [0.237, 2.78, 19.038], [1.914, 3.252, 22.981], [8.913, 1.812, 24.503], [7.161, 7.383, 22.678], [7.164, 2.138, 22.686], [1.548, 1.721, 16.605], [5.315, 8.74, 20.731], [0.062, 4.478, 20.291], [5.415, 1.813, 24.503], [1.913, 9.875, 24.429], [4.092, 6.267, 19.613], [8.878, 8.792, 20.869], [3.657, 9.908, 22.476], [6.14, 5.974, 12.218], [8.93, 3.345, 20.875], [10.409, 3.556, 13.254], [8.322, 4.572, 16.033], [1.23, 5.698, 13.366], [4.921, 3.824, 16.216], [1.309, 0.726, 15.494], [5.39, 6.395, 16.011], [1.721, 6.852, 17.087], [9.165, 5.168, 17.064], [5.136, 5.847, 13.377], [5.667, 6.59, 14.615], [2.555, 0.631, 14.587], [10.32, 5.113, 12.949], [6.664, 10.256, 12.974], [8.977, 4.451, 18.496], [3.851, 3.61, 14.113], [5.754, 2.983, 16.911], [0.229, 5.035, 16.824], [1.08, 9.789, 15.994], [7.08, 2.944, 19.177], [3.438, 8.743, 18.626], [5.011, 5.15, 16.424], [1.115, 5.785, 17.637]]}, "structure_after_r2SCAN": {"cell_angstrom": [10.5, 10.5, 30.0], "elements": "Si O O O O Si O Si O O O O O O O O Si O O O O Si Si O Si Si Si Si O O O O O O O O O Si O O O Si Si O O O Si O Si Si Si Si O O Si O O O O O O O Si Si O O Si Si O Si O O O O O O O Hf O O O O O O Hf Hf Hf Hf Hf Hf Hf O O Hf Hf Hf Hf Hf Hf Hf Hf Hf Hf O O O O O Hf O O O Hf O O Hf O O O O O O O O O O O O O Hf O O Hf O O O O O Hf O O O O O O O O O O B P B O P P O O P O O B O O O O O O B", "tags": "000001100110010111111111100010001000000110111110011101001001010011111110221112121112121112222121111112212212211121221112221222122211222211122112111111111111111111111111", "positions_angstrom": [[9.438, 1.567, 7.633], [3.667, 6.087, 7.792], [10.252, 8.343, 6.012], [7.912, 2.169, 7.786], [0.241, 3.894, 8.914], [2.489, 0.147, 12.993], [4.716, 7.763, 16.694], [0.986, 3.529, 7.54], [6.335, 0.138, 7.547], [10.316, 5.331, 11.372], [4.896, 0.245, 10.869], [3.45, 8.221, 9.315], [4.907, 9.695, 5.655], [1.072, 2.755, 10.886], [9.073, 8.654, 8.511], [9.093, 5.917, 13.526], [1.104, 8.817, 11.212], [5.835, 2.292, 12.18], [9.642, 1.384, 11.769], [3.885, 2.815, 10.516], [3.858, 9.787, 13.12], [6.2, 7.119, 11.04], [6.511, 1.502, 13.427], [-0.202, 1.225, 14.354], [9.818, 4.784, 9.919], [6.342, 1.71, 7.902], [2.511, 9.424, 8.725], [1.383, 8.343, 6.216], [7.61, 2.073, 16.719], [2.467, 2.821, 7.663], [5.47, 8.047, 7.596], [5.261, 2.635, 7.086], [1.862, 7.388, 11.331], [9.355, 0.16, 6.852], [1.267, 4.969, 6.866], [10.402, 2.577, 6.777], [9.43, 6.233, 9.252], [3.481, 10.419, 6.067], [10.253, 1.352, 9.027], [1.707, 9.836, 10.062], [5.406, 6.52, 9.771], [2.72, 5.62, 6.546], [2.222, 6.002, 12.056], [8.984, 3.441, 10.375], [6.087, 1.988, 9.468], [5.464, 8.364, 11.678], [2.567, 3.005, 11.49], [7.583, 8.795, 6.267], [6.082, 9.27, 6.732], [5.143, 1.856, 10.756], [5.169, 9.841, 12.18], [9.079, 7.719, 9.82], [2.229, 6.995, 5.782], [2.658, 1.33, 11.988], [9.071, 9.065, 6.923], [2.196, 9.582, 5.497], [7.985, 2.081, 13.664], [1.453, 8.596, 7.822], [3.56, 4.339, 5.879], [7.683, 7.513, 10.616], [3.37, 10.364, 7.707], [10.077, 8.425, 10.865], [4.518, 7.212, 8.604], [3.714, 2.834, 6.566], [5.724, 1.643, 14.851], [1.271, 9.632, 12.601], [6.037, 1.888, 16.421], [9.513, 2.104, 13.222], [2.517, 4.757, 11.127], [10.14, 2.207, 10.44], [2.722, 3.385, 13.125], [3.457, 1.497, 5.636], [-0.692, 10.196, 22.319], [2.812, 2.422, 22.527], [1.065, 9.053, 20.693], [3.296, 3.746, 15.364], [2.895, 0.989, 18.559], [6.311, 0.949, 23.908], [4.525, 3.998, 20.617], [6.307, 10.195, 22.32], [3.615, 6.429, 12.894], [5.95, 6.509, 19.222], [0.358, 5.725, 18.758], [4.559, 7.356, 24.338], [6.497, 4.869, 20.196], [2.81, 0.948, 23.906], [8.074, 2.506, 18.581], [6.299, 10.337, 20.21], [0.82, 8.903, 17.608], [1.059, 8.787, 22.803], [8.06, 3.54, 22.823], [8.058, 4.914, 24.292], [1.061, 2.099, 24.343], [7.813, 7.664, 19.091], [4.56, 8.786, 22.803], [-0.608, 10.146, 20.161], [2.744, 4.853, 20.167], [4.416, 2.32, 18.834], [4.445, 7.881, 18.706], [2.714, 10.274, 20.198], [1.152, 2.02, 18.542], [6.309, 6.206, 23.918], [2.809, 6.206, 23.917], [6.305, 9.01, 18.736], [8.059, 7.355, 24.338], [4.558, 10.16, 24.27], [-0.819, 8.529, 18.799], [1.057, 4.914, 24.292], [4.56, 3.538, 22.824], [8.068, 6.914, 17.226], [4.822, 4.417, 13.708], [1.017, 4.001, 20.763], [-0.691, 6.205, 23.916], [0.092, 0.253, 18.313], [2.807, 4.946, 22.338], [-0.69, 0.949, 23.906], [4.675, 1.06, 20.375], [5.478, 0.978, 17.644], [8.037, 0.856, 19.728], [-0.692, 4.947, 22.337], [4.559, 4.914, 24.292], [6.31, 4.948, 22.337], [1.064, 1.105, 20.397], [-0.69, 2.424, 22.528], [8.062, 10.159, 24.271], [1.058, 7.355, 24.336], [2.723, 3.526, 18.639], [2.81, 7.67, 22.521], [-0.692, 7.669, 22.52], [8.06, 8.785, 22.803], [8.236, 6.207, 20.407], [-0.535, 3.068, 18.864], [1.061, 3.538, 22.823], [8.06, 2.098, 24.345], [6.309, 7.669, 22.52], [6.311, 2.424, 22.529], [1.06, 1.869, 16.427], [4.481, 8.995, 20.576], [-0.763, 4.774, 20.132], [4.562, 2.099, 24.345], [1.06, 10.161, 24.272], [3.242, 6.518, 19.432], [8.021, 9.038, 20.716], [2.805, 10.194, 22.318], [6.066, 6.011, 12.29], [8.121, 3.615, 20.7], [10.159, 3.609, 13.236], [7.42, 4.836, 15.859], [1.149, 5.66, 13.291], [4.304, 4.166, 16.19], [0.923, 0.828, 15.345], [4.853, 6.681, 15.954], [0.882, 7.075, 16.888], [8.281, 5.418, 16.884], [4.974, 5.906, 13.373], [5.339, 6.748, 14.602], [2.224, 0.74, 14.516], [10.187, 5.166, 12.946], [6.437, 10.428, 13.013], [8.111, 4.703, 18.321], [3.546, 3.802, 14.042], [5.046, 3.203, 16.816], [-0.662, 5.284, 16.627], [0.651, 9.914, 15.849], [6.266, 3.171, 19.097], [2.63, 8.983, 18.495], [4.519, 5.459, 16.464], [0.232, 6.029, 17.428]]}, "run_times": ["melt and quench of 2 cells with the learned potential PET-MAD, 64 runs (168 atoms): 2,124 to 6,098 s each on 4 vCPUs (AMD EPYC, Intel Xeon).", "r²SCAN relaxation, 128 runs (168 atoms): 118 to 1,279 s each on 16 vCPUs (AMD EPYC, Intel Xeon).", "HSE06 single point, 4 runs (168 atoms): 417 to 1,063 s each on 16 vCPUs (AMD EPYC, Intel Xeon)."]}